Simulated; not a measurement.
{"formula": "Rb2WBr2F4", "space_group": "I4/mmm", "property": "magnetic ordering temperature, exchange couplings and magnons", "method": {"name": "r²SCAN+U+rVV10 (U = 3 eV on W) fit to collinear orders' energies, with a classical Monte Carlo", "program": "The DFT code and UppASD 6.0.2", "known_error": "On oxides and fluorides with a U it was mostly too low, and came within a quarter of the measured ordering temperature for 7 of 9 in our first test but only 1 of 11 in a second, where it gave 0.1 to 2 times the measured one, and it was far too high for a ferromagnetic iodide."}, "notes": ["The couplings are from the energies of collinear orders, with the relaxed crystal held. 12 runs were made, in cells of up to 36 atoms. The k-meshes have 16 to 36 points.", "The magnons are from linear spin-wave theory without anisotropy.", "The Curie–Weiss temperature is much rougher than an ordering temperature, and can have the wrong sign where couplings compete.", "A coupling's neighbours are the number of such pairs that an atom of its first site has, on average.", "With the same couplings, quantum spins S would have mean-field and Curie–Weiss temperatures (S + 1)/S times as large as these classical ones.", "With a U the couplings and magnons may still be too strong. Classical spins order too low, which can hide that in the temperature.", "The values leave out spin–orbit coupling.", "The remaining notes are on the crystal's structure and ground state.", "The magnetic orders were compared without spin–orbit coupling, which is strong on W, and can change which is lowest.", "r²SCAN+U+rVV10 can choose the wrong magnetic order, or give one to a crystal that really has none."], "caution": "The crystal's structure or ground state is in some doubt; see the notes after the results.", "values": {"neel_temperature_K": 3.5, "mean_field_temperature_K": 5.1, "curie_weiss_temperature_K": -7.6, "model_keeps_the_order": true, "magnon_bandwidth_meV": 1.7, "fastest_magnon_speed_km_per_s": 0.86, "slowest_magnon_speed_km_per_s": 0.42, "mean_spins_with_what_they_induce_μB": {"W": 2.0}, "chief_couplings": [{"pair": "W–W", "distance_Å": 6.53, "neighbours": 8, "spins": "opposed", "J_meV": -0.2}, {"pair": "W–W", "distance_Å": 6.82, "neighbours": 4, "spins": "parallel", "J_meV": 0.01}, {"pair": "W–W", "distance_Å": 8.81, "neighbours": 2, "spins": "parallel", "J_meV": -0.17}]}, "structure": {"cell": {"a": 6.825, "c": 8.81}, "sites": [["Rb", "4d", 0, 0.5, 0.25], ["W", "2a", 0, 0, 0], ["Br", "4e", 0, 0, 0.2927], ["F", "8h", 0.202, 0.202, 0]], "relaxed_in": "r²SCAN+U+rVV10 (U = 3 eV on W)", "starting_structure": "a calculated one from the Alexandria database"}, "ground_state": {"method": "r²SCAN+U+rVV10", "program": "dft", "energy_above_hull_meV_per_atom": 14, "magnetic_order": "antiferromagnetic"}, "notes_on_the_results": {"notes": ["They are fitted to E = −Σ J e·e over pairs of unit vectors, so a positive J favours parallel spins. There are 3 couplings, out to 8.8 Å, which take in those of longer bonds. The fit misses the energies by 0.01 meV per spin, where those energies span 1.6 meV per spin.", "All of one atom's couplings add up to: W +1.31 meV. In such a sum each counts as positive where it favours this order. In the model, parallel spins lie 1.6 meV per spin above this order, with the structure held.", "In the model this order is stable against every small turn, so no spiral, canting or other order lies lower.", "The remaining notes are on the crystal's structure and ground state.", "The gap in r²SCAN+U+rVV10 may be too narrow, but a U on Mo or W can also open a gap in a crystal that is really a metal."]}, "run_times": {"this_property": ["r²SCAN+U+rVV10 single point, 4 runs (18 atoms, spin-polarised): from 17 s (36 k-points) to 26 s (32 k-points) on 4 vCPUs (Intel Xeon), summing to 84 s.", "r²SCAN+U+rVV10 single point, 8 runs (spin-polarised): from 5 s (18 atoms, 24 k-points) to 21 s (36 atoms, 16 k-points) on 16 vCPUs (Intel Xeon), summing to 2.2 min.", "UppASD, classical Heisenberg Monte Carlo temperature scan with the model's ground state and spin waves (2 spins and 14 couplings per cell, supercells of some thousands of spins): 16 s on 16 vCPUs (Intel Xeon).", "Together these used 45 vCPU-minutes."]}}